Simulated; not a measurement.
{"material": "amorphous SiO₂/largely crystalline HfO₂ with an oxide layer of 75% W and 25% Ge", "family": "dipole layers between amorphous silica and largely crystalline hafnia", "design": {"dopant": "W", "codopant": "Ge", "share": 25}, "added_cations_1e14_per_cm2": {"Ge": 1.81, "W": 5.44}, "method": "Learned potentials made this structure. NEP89 quenched the two films, and PET-MAD relaxed them, and then, with every mass set to 25 u, melted the middle of the stack at 5000 K, held it at 3200 K for 4.5 ps, cooled it to 1400 K in 9 ps and then to 100 K, and relaxed it. r²SCAN at 500 eV (PAW, Γ point, dipole correction) then relaxed it for up to 12 steps, towards 0.12 eV/Å. Atoms tagged 0 stayed where the potentials put them, and those tagged 2 moved as one body. The undoped stacks' and crystalline oxides' values were calculated beforehand in the DFT code, with the same PAW files. A threshold shift is the vacuum step of a blank, which is the same stack with a layer of HfO₂, less this stack's.", "check_against_measurements": "This method missed its check: for six elements, differences between mean shifts were 0.32 V off, where 0.25 was allowed and predicting no change gives 0.44. That supports a large change's direction, and not its size. The other quantities are unchecked. No measured shift was compared for Ge. No measured shift was compared for W.", "limits": "There is no silicon channel, gate metal or fixed charge, and the layer was put at the interface by hand. The potentials have no explicit long-range electrostatics. PET-MAD's energies favour large dipoles more than r²SCAN's do, so it probably exaggerates differences between layers. The slab's free faces can set its gap. The melt's height is fixed by an assumed volume for each oxide, which the added thickness mostly repeats.", "note": "This is one small glass. Its step scatters from glass to glass by 0.6 to 1.2 V, depending on the layer, so only the mean of many is a prediction. A state's shares are as the DFT code divides it among the atoms, and another division would give other shares.", "zero_of_the_shifts": "The blank only adds HfO₂ to HfO₂, which should shift nothing, yet its vacuum step lies 0.26 ± 0.05 V from that of the stack with no layer, for an unknown cause. So the zero of these shifts is unsure by about that much, and those from the blank were mostly more negative than the measured ones.", "threshold_shift_of_all_cells_V": {"mean": -0.291, "standard_error": 0.09, "cells": 120, "mean_from_the_stack_with_no_layer": -0.028}, "r2SCAN": {"vacuum_step_hafnia_less_silica_eV": 0.367, "slab_gap_eV": 1.974, "highest_filled_state_shares": {"Si": 0.0, "O": 0.95, "Hf": 0.05, "Ge": 0.0, "W": 0.0}, "lowest_empty_state_shares": {"Si": 0.0, "O": 0.4, "Hf": 0.02, "Ge": 0.03, "W": 0.55}, "threshold_shift_V": -2.146, "largest_force_left_eV_per_angstrom": 0.1, "dopants": {"Ge": {"effective_coordination_number": 3.94, "oxygen_bond_angstrom": 1.747, "share_of_its_oxygens_on_Si": 0.5, "share_of_its_oxygens_on_Hf": 0.12}, "W": {"effective_coordination_number": 4.01, "oxygen_bond_angstrom": 1.795, "share_of_its_oxygens_on_Si": 0.04, "share_of_its_oxygens_on_Hf": 0.58}}, "Si_O_Si_bridges": 45, "oxygens_on_one_Si": 6, "O_O_bonds": 0}, "structure_from_the_learned_potentials": {"cell_angstrom": [10.5, 10.5, 30.0], "elements": "Si O O Si O O O O O O O O O O Si O O O O Si O Si O Si O O O Si O O Si O Si Si O O O O O Si O O Si Si Si Si Si O O O O O O Si Si O O O Si Si Si Si O O O O O O Si Si O O O O O Hf O O Hf Hf O O O Hf Hf O Hf O Hf O O Hf O O O O O O O O O O Hf Hf O Hf O Hf Hf Hf O O Hf O O O O O O O O Hf O O O O O O Hf O O Hf O Hf Hf O Hf O Hf Hf Hf O O O O O O O O Ge O O O W O O W O O W O Ge O W O W O W O O O O O O", "tags": "011000001100101101111111010100100110011011101011111001101100001100000110122221121212221222111222221221211121111121112211121121211222111122212122111111111111111111111111111111", "positions_angstrom": [[5.218, 5.362, 7.777], [1.289, 6.229, 11.42], [7.982, 4.082, 9.586], [4.324, 3.213, 5.888], [1.137, 1.319, 5.704], [6.629, 0.207, 5.906], [0.399, 10.289, 7.858], [4.559, 6.758, 7.218], [2.25, 5.222, 9.193], [4.065, 2.002, 12.138], [2.836, 3.386, 5.246], [2.194, 7.564, 6.434], [0.589, 8.303, 9.96], [7.838, 1.337, 8.024], [1.704, 3.668, 8.988], [9.575, 6.143, 9.864], [4.456, 1.588, 6.017], [8.867, 9.441, 9.083], [1.773, 8.863, 19.928], [10.145, 0.92, 11.513], [5.423, 5.471, 9.332], [4.377, 9.871, 9.188], [3.831, 0.59, 10.084], [6.839, 3.7, 10.737], [0.028, 6.51, 5.286], [9.258, 10.211, 12.124], [10.154, 7.907, 7.439], [0.006, 7.033, 10.836], [5.563, 3.87, 5.012], [4.366, 4.037, 7.311], [4.038, 2.161, 10.519], [4.326, 9.26, 6.066], [7.028, 4.199, 5.714], [9.363, 4.795, 8.953], [9.738, 7.572, 12.15], [3.38, 8.829, 8.43], [7.637, 2.713, 5.922], [5.363, 8.987, 10.119], [5.387, 1.58, 14.281], [1.472, 2.885, 5.983], [3.874, 6.903, 10.769], [7.357, 8.486, 11.709], [6.41, 9.659, 11.129], [0.607, 7.782, 6.116], [2.64, 5.788, 10.684], [0.201, 0.11, 6.237], [8.706, 8.746, 12.55], [5.503, 2.872, 10.154], [10.043, 2.197, 12.508], [9.73, 3.67, 16.876], [5.75, 10.356, 12.412], [1.792, 2.91, 7.574], [9.182, 0.542, 5.925], [4.943, 5.623, 10.871], [8.361, 0.474, 9.295], [9.522, 5.233, 7.335], [7.147, 0.36, 10.34], [2.64, 2.789, 9.973], [10.381, 8.952, 8.671], [7.81, 1.194, 6.422], [5.103, 0.162, 6.458], [3.623, 8.076, 7.005], [0.106, 3.793, 9.313], [9.616, 1.236, 10.031], [5.194, 0.178, 8.066], [0.514, 9.245, 5.402], [6.644, 5.122, 7.009], [0.252, 3.848, 5.51], [9.777, 5.136, 5.748], [4.652, 0.815, 13.045], [3.666, 4.673, 11.361], [8.309, 4.967, 5.026], [0.235, 8.376, 17.708], [5.376, 8.533, 23.163], [5.377, 5.814, 22.979], [1.879, 7.069, 24.56], [1.878, 5.815, 22.979], [3.712, 10.004, 21.225], [3.698, 8.991, 19.286], [5.374, 1.813, 24.552], [3.505, 4.534, 17.75], [3.624, 0.52, 24.917], [4.916, 7.58, 20.047], [7.125, 9.651, 23.449], [0.126, 4.406, 23.466], [1.873, 3.288, 23.17], [6.92, 8.573, 19.714], [7.122, 2.961, 24.986], [8.873, 1.813, 24.555], [8.876, 3.292, 23.174], [1.201, 0.416, 11.628], [10.471, 2.235, 18.017], [6.926, 9.817, 21.327], [7.125, 8.215, 24.983], [1.869, 0.565, 22.966], [8.88, 5.82, 22.985], [8.872, 0.566, 22.966], [1.878, 8.535, 23.162], [8.611, 4.724, 19.213], [0.124, 2.96, 24.988], [5.374, 0.562, 22.965], [9.922, 7.341, 20.106], [3.626, 4.403, 23.459], [1.793, 0.503, 20.743], [0.049, 4.619, 21.394], [5.408, 5.76, 20.802], [3.627, 8.217, 24.981], [1.805, 3.85, 20.839], [7.148, 3.388, 19.563], [8.918, 5.733, 20.812], [8.822, 2.092, 19.068], [3.662, 4.671, 21.316], [5.377, 7.067, 24.562], [1.015, 4.533, 14.542], [7.251, 6.965, 20.799], [5.784, 4.812, 19.179], [7.122, 0.519, 24.922], [3.629, 5.772, 24.934], [7.26, 1.838, 20.997], [5.328, 2.208, 19.334], [5.508, 9.985, 19.178], [3.627, 9.652, 23.445], [8.693, 9.645, 19.449], [3.064, 2.157, 20.662], [7.127, 5.772, 24.939], [1.504, 3.15, 18.942], [8.877, 8.538, 23.171], [0.024, 9.9, 21.357], [9.151, 0.915, 20.785], [5.376, 3.288, 23.167], [0.134, 5.773, 24.942], [1.872, 1.813, 24.553], [7.126, 4.49, 21.352], [5.503, 0.771, 20.836], [3.474, 2.298, 18.522], [0.33, 0.399, 19.068], [0.128, 9.654, 23.447], [0.121, 0.519, 24.922], [8.879, 7.07, 24.567], [9.876, 5.076, 15.65], [7.126, 4.406, 23.464], [2.935, 0.404, 18.819], [3.624, 2.961, 24.983], [0.131, 8.216, 24.981], [8.302, 1.29, 14.352], [6.298, 5.06, 11.549], [2.131, 2.557, 16.639], [8.786, 6.769, 15.871], [1.829, 5.699, 19.617], [1.809, 0.323, 13.259], [7.058, 2.16, 16.764], [6.23, 7.356, 15.076], [10.392, 1.212, 16.141], [2.247, 3.306, 15.019], [8.872, 9.67, 16.414], [8.742, 4.194, 14.198], [7.492, 8.06, 15.968], [0.372, 1.997, 21.115], [3.228, 7.526, 17.847], [2.417, 5.907, 17.97], [0.598, 9.969, 14.226], [8.572, 2.778, 13.281], [1.921, 1.958, 13.852], [9.537, 0.098, 15.088], [7.445, 2.786, 11.95], [10.481, 8.874, 19.321], [3.798, 3.961, 14.783], [5.924, 1.112, 15.997], [4.431, 1.311, 16.892], [1.074, 5.791, 16.793], [6.411, 9.898, 15.95], [7.058, 7.921, 17.701], [3.433, 10.285, 13.476], [8.499, 8.922, 14.152]]}, "structure_after_r2SCAN": {"cell_angstrom": [10.5, 10.5, 30.0], "elements": "Si O O Si O O O O O O O O O O Si O O O O Si O Si O Si O O O Si O O Si O Si Si O O O O O Si O O Si Si Si Si Si O O O O O O Si Si O O O Si Si Si Si O O O O O O Si Si O O O O O Hf O O Hf Hf O O O Hf Hf O Hf O Hf O O Hf O O O O O O O O O O Hf Hf O Hf O Hf Hf Hf O O Hf O O O O O O O O Hf O O O O O O Hf O O Hf O Hf Hf O Hf O Hf Hf Hf O O O O O O O O Ge O O O W O O W O O W O Ge O W O W O W O O O O O O", "tags": "011000001100101101111111010100100110011011101011111001101100001100000110122221121212221222111222221221211121111121112211121121211222111122212122111111111111111111111111111111", "positions_angstrom": [[5.218, 5.362, 7.777], [1.255, 6.258, 11.433], [7.962, 4.125, 9.589], [4.324, 3.213, 5.888], [1.137, 1.319, 5.704], [6.629, 0.207, 5.906], [0.399, 10.289, 7.858], [4.559, 6.758, 7.218], [2.227, 5.235, 9.198], [3.993, 2.04, 12.156], [2.836, 3.386, 5.246], [2.194, 7.564, 6.434], [0.578, 8.319, 9.968], [7.838, 1.337, 8.024], [1.689, 3.678, 8.991], [9.562, 6.168, 9.886], [4.456, 1.588, 6.017], [8.86, 9.443, 9.067], [1.503, 9.299, 20.128], [10.162, 0.993, 11.518], [5.396, 5.46, 9.329], [4.378, 9.878, 9.199], [3.825, 0.608, 10.077], [6.819, 3.746, 10.75], [0.028, 6.51, 5.286], [9.285, 10.283, 12.125], [10.154, 7.907, 7.439], [-0.032, 7.079, 10.875], [5.563, 3.87, 5.012], [4.366, 4.037, 7.311], [4.017, 2.173, 10.54], [4.326, 9.26, 6.066], [7.028, 4.199, 5.714], [9.354, 4.821, 8.969], [9.71, 7.652, 12.18], [3.38, 8.829, 8.43], [7.637, 2.713, 5.922], [5.377, 9.02, 10.138], [5.353, 1.669, 14.318], [1.472, 2.885, 5.983], [3.845, 6.923, 10.741], [7.345, 8.586, 11.803], [6.39, 9.721, 11.179], [0.607, 7.782, 6.116], [2.603, 5.816, 10.693], [0.201, 0.11, 6.237], [8.706, 8.858, 12.639], [5.486, 2.891, 10.188], [10.048, 2.353, 12.391], [9.55, 3.949, 16.907], [5.653, 10.428, 12.414], [1.792, 2.91, 7.574], [9.182, 0.542, 5.925], [4.902, 5.64, 10.862], [8.367, 0.48, 9.31], [9.522, 5.233, 7.335], [7.156, 0.391, 10.364], [2.63, 2.803, 9.967], [10.381, 8.952, 8.671], [7.81, 1.194, 6.422], [5.103, 0.162, 6.458], [3.623, 8.076, 7.005], [0.092, 3.808, 9.308], [9.648, 1.23, 10.007], [5.194, 0.178, 8.066], [0.514, 9.245, 5.402], [6.644, 5.122, 7.009], [0.252, 3.848, 5.51], [9.777, 5.136, 5.748], [4.6, 0.895, 13.11], [3.626, 4.706, 11.377], [8.309, 4.967, 5.026], [-0.009, 8.815, 17.885], [5.087, 9.007, 23.338], [5.088, 6.288, 23.154], [1.59, 7.542, 24.736], [1.589, 6.289, 23.154], [3.444, 10.456, 21.388], [3.424, 9.405, 19.45], [5.085, 2.287, 24.727], [3.196, 5.008, 17.712], [3.335, 0.994, 25.092], [4.628, 8.005, 20.21], [6.836, 10.124, 23.624], [-0.163, 4.88, 23.642], [1.584, 3.762, 23.345], [6.666, 9.0, 19.869], [6.833, 3.434, 25.162], [8.584, 2.287, 24.73], [8.586, 3.765, 23.349], [1.222, 0.532, 11.731], [10.201, 2.596, 18.221], [6.672, 10.262, 21.48], [6.836, 8.688, 25.158], [1.58, 1.038, 23.141], [8.59, 6.293, 23.16], [8.583, 1.04, 23.141], [1.588, 9.009, 23.338], [8.33, 5.143, 19.388], [-0.166, 3.433, 25.163], [5.085, 1.036, 23.14], [9.624, 7.781, 20.268], [3.336, 4.877, 23.634], [1.526, 0.938, 20.928], [-0.22, 5.079, 21.55], [5.109, 6.2, 20.986], [3.338, 8.69, 25.157], [1.525, 4.296, 20.975], [6.861, 3.835, 19.772], [8.638, 6.168, 20.991], [8.532, 2.504, 19.233], [3.362, 5.121, 21.486], [5.087, 7.54, 24.737], [1.066, 4.839, 14.758], [6.961, 7.401, 20.951], [5.446, 5.206, 19.374], [6.833, 0.992, 25.097], [3.34, 6.245, 25.109], [6.974, 2.291, 21.197], [5.087, 2.589, 19.477], [5.242, 10.381, 19.338], [3.337, 10.125, 23.62], [8.429, 10.089, 19.597], [2.792, 2.595, 20.794], [6.838, 6.246, 25.114], [1.248, 3.564, 19.053], [8.588, 9.011, 23.346], [-0.269, 10.35, 21.516], [8.844, 1.35, 20.978], [5.087, 3.761, 23.342], [-0.155, 6.246, 25.117], [1.583, 2.287, 24.729], [6.837, 4.948, 21.526], [5.233, 1.192, 21.01], [3.232, 2.682, 18.665], [0.093, 0.806, 19.213], [-0.162, 10.127, 23.622], [-0.168, 0.992, 25.097], [8.59, 7.544, 24.742], [9.779, 5.346, 15.707], [6.836, 4.879, 23.639], [2.691, 0.824, 18.966], [3.334, 3.434, 25.158], [-0.159, 8.69, 25.156], [8.394, 1.472, 14.313], [6.267, 5.117, 11.542], [1.975, 2.819, 16.784], [8.551, 6.934, 15.999], [1.57, 6.096, 19.704], [1.75, 0.539, 13.396], [7.031, 2.293, 16.696], [6.041, 7.655, 15.239], [10.216, 1.398, 16.378], [2.214, 3.517, 15.166], [8.601, 9.903, 16.492], [8.848, 4.388, 14.106], [7.332, 8.279, 16.152], [0.085, 2.441, 21.227], [2.947, 7.971, 17.981], [2.118, 6.356, 18.049], [0.531, 10.209, 14.377], [8.636, 2.944, 13.246], [1.788, 2.176, 13.989], [9.464, 0.3, 15.246], [7.44, 2.875, 11.972], [10.218, 9.311, 19.502], [3.824, 4.022, 14.934], [5.736, 1.33, 16.111], [4.29, 1.726, 17.034], [0.743, 6.27, 16.898], [6.14, 10.104, 16.145], [6.887, 8.179, 17.88], [3.356, 10.452, 13.631], [8.493, 9.07, 14.227]]}, "run_times": ["melt and quench of 2 cells with the learned potential PET-MAD, 64 runs (174 atoms): 2,269 to 6,109 s each on 4 vCPUs (AMD EPYC, Intel Xeon).", "r²SCAN relaxation, 127 runs (174 atoms): 127 to 1,361 s each on 16 vCPUs (AMD EPYC, Intel Xeon).", "HSE06 single point, 4 runs (174 atoms): 421 to 807 s each on 16 vCPUs (AMD EPYC, Intel Xeon)."]}